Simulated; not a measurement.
{"formula": "W4PCl11", "space_group": "P1", "property": "one free layer's structure and bands, and the energy to peel it off the crystal", "method": {"name": "r²SCAN+U+rVV10 (U = 3 eV on W), with HSE06 for the gap that is marked so", "program": "dft", "known_error": "Layers with moments or a Hubbard U are all but untested against measurement, and in our tests of r²SCAN+rVV10 on others its exfoliation energies lay within the wide scatter of measurements for three crystals and 35% under the one measurement for a fourth, the gaps of 11 monolayers were on average a fifth narrower than tunnelling spectra give on a substrate (which itself narrows them), and the ionisation energies of three dichalcogenides were within 0.15 eV of the usual values on a substrate, so that with the narrow gaps their affinities came out 0.4 to 0.6 eV too large, while wide-gap BN's ionisation energy was 1.5 eV too small. Those tests were all without HSE06."}, "notes": ["Those differ slightly, which adds to the error of any difference between the runs, and can by itself fail a check.", "The gap is called direct or indirect in the zone of the layer's magnetic cell.", "The layer is polar, so its ionisation energies and affinities are for its lower face and then its upper one, by the heights in its structure.", "The layer's gap and levels depend on the Hubbard U, and on the program: in our tests on three such layers, two programs' gaps differed by 0.03 to 0.5 eV.", "The layer's other figures leave out spin–orbit coupling.", "The free layer keeps the order of spins that it has within the crystal, and no other was tried.", "The shortest contact between the crystal's layers is Cl–Cl.", "The layer was relaxed with about 14 Å of vacuum between its images, keeping its symmetry, and wasn't tested for distortions or unstable vibrations. Its cell is converged to about 0.3% by its stress, with any steps made between relaxations in fixed cells.", "The space group and the ground state are the bulk crystal's, as are the sizes of the errors in the later notes, though their warnings about the method hold for the layer too.", "The remaining notes are on the crystal's structure and ground state.", "The magnetic orders were compared without spin–orbit coupling, which is strong on W, and can change which is lowest.", "r²SCAN+U+rVV10 can choose the wrong magnetic order, or give one to a crystal that really has none.", "With a U, an order of the d orbitals can distort a crystal far more than it really does."], "caution": "Some of these results are doubtful; see the notes after them.", "structure": {"free_layer": {"layer_group_in_its_standard_setting": "p1", "cell": {"a": 11.8, "b": 21.143, "gamma": 89.99}, "columns": ["element", "x", "y", "height_Å", "moment_within_its_sphere_μB"], "atoms": [["W", 0.3467, 0.4193, -0.481, 1.75], ["W", 0.3467, 0.9193, -0.481, -1.75], ["W", 0.3466, 0.0845, -0.477, 1.75], ["W", 0.3466, 0.5845, -0.477, -1.75], ["W", 0.0961, 0.082, -0.47, -1.75], ["W", 0.0961, 0.582, -0.47, 1.75], ["W", 0.0971, 0.421, -0.46, -1.75], ["W", 0.0971, 0.921, -0.46, 1.75], ["W", 0.8421, 0.1653, 0.448, 1.76], ["W", 0.8421, 0.6653, 0.448, -1.76], ["W", 0.6012, 0.3303, 0.474, 0.8], ["W", 0.6012, 0.8303, 0.474, -0.8], ["W", 0.5994, 0.1713, 0.475, -1.72], ["W", 0.5994, 0.6713, 0.475, 1.72], ["W", 0.8433, 0.337, 0.486, 1.7], ["W", 0.8433, 0.837, 0.486, -1.7], ["P", 0.7263, 0.2536, -0.617, -0.03], ["P", 0.7263, 0.7536, -0.617, 0.03], ["P", 0.2253, 0.0019, 0.618, 0.0], ["P", 0.2253, 0.5019, 0.618, 0.0], ["Cl", 0.7264, 0.2488, -2.653, 0.0], ["Cl", 0.7264, 0.7488, -2.653, 0.0], ["Cl", 0.2205, 0.4163, -2.45, 0.0], ["Cl", 0.2205, 0.9163, -2.45, 0.0], ["Cl", 0.2209, 0.0866, -2.449, 0.0], ["Cl", 0.2209, 0.5866, -2.449, 0.0], ["Cl", 0.4663, 0.002, -1.522, 0.0], ["Cl", 0.4663, 0.502, -1.522, 0.0], ["Cl", 0.9742, 0.0012, -1.508, 0.0], ["Cl", 0.9742, 0.5012, -1.508, 0.0], ["Cl", 0.9695, 0.1628, -1.505, 0.01], ["Cl", 0.9695, 0.6628, -1.505, -0.01], ["Cl", 0.4715, 0.1676, -1.476, -0.01], ["Cl", 0.4715, 0.6676, -1.476, 0.01], ["Cl", 0.4728, 0.3367, -1.471, 0.01], ["Cl", 0.4728, 0.8367, -1.471, -0.01], ["Cl", 0.9713, 0.3394, -1.467, 0.0], ["Cl", 0.9713, 0.8394, -1.467, 0.0], ["Cl", 0.716, 0.4157, -0.5, 0.04], ["Cl", 0.716, 0.9157, -0.5, -0.04], ["Cl", 0.7149, 0.0852, -0.498, 0.01], ["Cl", 0.7149, 0.5852, -0.498, -0.01], ["Cl", 0.2193, 0.1657, 0.462, 0.0], ["Cl", 0.2193, 0.6657, 0.462, 0.0], ["Cl", 0.2211, 0.3377, 0.472, 0.0], ["Cl", 0.2211, 0.8377, 0.472, 0.0], ["Cl", 0.4749, 0.4138, 1.453, 0.02], ["Cl", 0.4749, 0.9138, 1.453, -0.02], ["Cl", 0.9582, 0.2506, 1.467, 0.03], ["Cl", 0.9582, 0.7506, 1.467, -0.03], ["Cl", 0.4729, 0.0899, 1.48, 0.01], ["Cl", 0.4729, 0.5899, 1.48, -0.01], ["Cl", 0.9712, 0.0867, 1.5, 0.0], ["Cl", 0.9712, 0.5867, 1.5, 0.0], ["Cl", 0.9731, 0.4161, 1.519, 0.0], ["Cl", 0.9731, 0.9161, 1.519, 0.0], ["Cl", 0.4798, 0.2515, 1.574, 0.0], ["Cl", 0.4798, 0.7515, 1.574, 0.0], ["Cl", 0.7214, 0.1637, 2.461, 0.0], ["Cl", 0.7214, 0.6637, 2.461, 0.0], ["Cl", 0.7209, 0.34, 2.473, 0.03], ["Cl", 0.7209, 0.84, 2.473, -0.03], ["Cl", 0.2243, 0.0022, 2.653, 0.0], ["Cl", 0.2243, 0.5022, 2.653, 0.0]], "relaxed_in": "r²SCAN+U+rVV10 (U = 3 eV on W)"}, "bulk_crystal": {"cell": {"a": 8.303, "b": 8.381, "c": 11.746, "alpha": 85.38, "beta": 85.39, "gamma": 78.63}, "sites": [["W", "1a", 0, 0, 0], ["W", "1a", 0.0026, 0.9951, 0.7504], ["W", "1a", 0.2446, 0.9053, 0.2444], ["W", "1a", 0.2574, 0.8904, 0.4873], ["W", "1a", 0.5747, 0.5735, 0.4886], ["W", "1a", 0.5844, 0.5601, 0.2455], ["W", "1a", 0.6728, 0.3253, 0.7499], ["W", "1a", 0.6778, 0.321, 0.0007], ["P", "1a", 0.3234, 0.653, 0.3714], ["P", "1a", 0.9246, 0.2457, 0.8618], ["Cl", "1a", 0.011, 0.9929, 0.3808], ["Cl", "1a", 0.0834, 0.7594, 0.1354], ["Cl", "1a", 0.0838, 0.4039, 0.8457], ["Cl", "1a", 0.089, 0.7542, 0.6321], ["Cl", "1a", 0.1668, 0.1433, 0.1053], ["Cl", "1a", 0.1692, 0.1322, 0.6062], ["Cl", "1a", 0.1725, 0.4861, 0.3891], ["Cl", "1a", 0.2394, 0.8994, 0.8683], ["Cl", "1a", 0.3993, 0.0607, 0.3495], ["Cl", "1a", 0.4288, 0.4127, 0.6321], ["Cl", "1a", 0.4349, 0.4031, 0.1369], ["Cl", "1a", 0.4904, 0.8056, 0.1174], ["Cl", "1a", 0.4983, 0.8144, 0.602], ["Cl", "1a", 0.5157, 0.1742, 0.8933], ["Cl", "1a", 0.5777, 0.5589, 0.8691], ["Cl", "1a", 0.6778, 0.3284, 0.3809], ["Cl", "1a", 0.7426, 0.7159, 0.3486], ["Cl", "1a", 0.7587, 0.0831, 0.6368], ["Cl", "1a", 0.7606, 0.0829, 0.1347], ["Cl", "1a", 0.8162, 0.4891, 0.6074], ["Cl", "1a", 0.824, 0.4846, 0.1064], ["Cl", "1a", 0.8504, 0.8391, 0.8939]], "relaxed_in": "r²SCAN+U+rVV10 (U = 3 eV on W)", "starting_structure": "a calculated one from the Materials Project"}}, "values": {"exfoliation_energy_meV_per_Å2": 11.8, "exfoliation_energy_meV_per_atom": 46, "layer_band_gap_eV": 2.01, "layer_gap_is_direct": true, "layer_valence_top_at": "Γ", "layer_conduction_bottom_at": "Γ", "layer_band_gap_hse06_eV": 1.36, "layer_band_gap_with_spin_orbit_eV": 1.98, "layer_ionisation_energy_eV": [6.3, 6.29], "layer_electron_affinity_eV": [4.29, 4.28], "layer_step_in_vacuum_level_eV": 0.01, "layer_magnetic_order": "antiferromagnetic", "layer_thickness_between_outermost_nuclei_Å": 5.31, "layer_strain_when_freed_percent": {"least": 0.0, "greatest": 0.5}, "layer_spacing_in_the_crystal_Å": 6.42, "shortest_contact_between_layers_Å": 3.47}, "ground_state": {"method": "r²SCAN+U+rVV10", "program": "dft", "energy_above_hull_meV_per_atom": 94, "magnetic_order": "antiferromagnetic"}, "notes_on_the_results": {"notes": ["Where the edges lie is less sure than the gap, since other valleys may come close.", "In HSE06, by the DFT code, at the same positions and without spin–orbit coupling or a dipole correction, the layer's gap is 1.36 eV. The crystal's gap in HSE06 is 1.30 eV.", "In the DFT code's r²SCAN+U+rVV10, with no dipole correction, the layer's gap is 1.98 eV with spin–orbit coupling and 2.01 eV without. The run with the coupling was started with the spins along the layer's normal.", "The cell given is the layer's magnetic one, with 2 times the area of its chemical cell.", "Its electrons with a Hubbard U keep the orbitals that they fill in the crystal.", "The remaining notes are on the crystal's structure and ground state.", "The crystal's structure is within 0.1 Å of space group Cm.", "The crystal's relaxation began in space group C2/m with 32 atoms in the primitive cell, and didn't keep that symmetry.", "Another structure of this formula, one from the Materials Project in space group Cmcm, lies 16 meV per atom below the crystal.", "Another structure of this formula, one from the Materials Project in space group C2/m, lies 14 meV per atom below the crystal.", "The lowest calculated mixture of competing phases rests on the fitted energy of W, with which that metal's compounds are usually off by 0.1 eV for each of its atoms, and seldom by over 0.3. Alloys and other metal-rich compounds of W are left out in r²SCAN+U+rVV10, and one of them might lower the mixture.", "A U works against bonds between atoms of Mo or W, and favours moments in their place. In this crystal, atoms of Mo or W have moments, and their polyhedra share edges or faces. Not all such neighbours really bond. But if these do, their moments, their couplings and the gap may be false, and a form with shorter bonds may be more stable.", "The gap in r²SCAN+U+rVV10 may be too narrow, but a U on Mo or W can also open a gap in a crystal that is really a metal."]}, "run_times": {"this_property": ["r²SCAN+U+rVV10 single point, 12 runs (64 atoms, spin-polarised): from 57 s (20 k-points) to 94 s (4 k-points, cell with vacuum) on 16 vCPUs (AMD EPYC), summing to 14 min.", "r²SCAN+U+rVV10 relaxation in a fixed cell, 5 runs (64 atoms, 4 k-points, spin-polarised, cell with vacuum): from 2.3 min (5 steps) to 3.2 min (7 steps) on 16 vCPUs (AMD EPYC), summing to 14 min.", "r²SCAN+U+rVV10 single point with band energies, 5 runs (64 atoms, spin-polarised, cell with vacuum): from 2.1 min (2 k-points, bands at 10 k-points) to 6.2 min (4 k-points, bands at 25 k-points) on 16 vCPUs (AMD EPYC), summing to 25 min.", "HSE06 single point with band energies, 2 runs (64 atoms, 2 k-points, bands at 1 k-point, spin-polarised, cell with vacuum): 2.8 to 3.5 min each on 32 vCPUs (Intel Xeon).", "PBEsol+U single point, 2 runs (64 atoms, 2 k-points, spin-polarised, cell with vacuum): 30 to 40 s each on 16 vCPUs (AMD EPYC).", "PBEsol+U search for the lowest filling of the orbitals, 2 runs (64 atoms, spin-polarised, light settings): 1.8 min (4 k-points) and 2.5 min (2 k-points, cell with vacuum) on 16 vCPUs.", "HSE06 single point with band energies (64 atoms, 4 k-points, bands at 1 k-point, spin-polarised): 3.8 min on 32 vCPUs (AMD EPYC).", "PBEsol+U single point, 2 runs (64 atoms, 4 k-points, spin-polarised): 17 s each on 16 vCPUs.", "HSE06 single point with band energies (64 atoms, 4 k-points, bands at 1 k-point, spin-polarised): 55 min on 32 vCPUs (AMD EPYC).", "r²SCAN+U+rVV10+SOC single point with band energies (64 atoms, 2 k-points, bands at 10 k-points, cell with vacuum): 8.0 min on 16 vCPUs (AMD EPYC).", "Together these used 52 vCPU-hours."]}}